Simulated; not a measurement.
{"formula": "SrCuIn2", "space_group": "Cmcm", "property": "electric field gradients and quadrupole couplings", "method": {"name": "r²SCAN", "program": "dft", "known_error": "In our tests on 74 crystals, 83 quadrupole couplings of various elements lay typically 10% from the measured ones, and within 25% four times in five, though small ones can be far off."}, "notes": ["The gradients are for atoms at rest. Vzz is the tensor's principal value of largest size. A coupling is the size of eQVzz/h, for the isotope's tabulated quadrupole moment Q (Stone, IAEA, INDC(NDS)-0833, 2021).", "Spin–orbit coupling is left out, which can move the gradients at and beside In. In our tests it moved some heavy elements' by next to nothing, and Bi's in Bi₂Se₃ by over half."], "caution": "Some of these results are doubtful; see the notes after them.", "structure": {"cell": {"a": 4.407, "b": 11.649, "c": 7.679}, "sites": [["Sr", "4c", 0, 0.053, 0.25], ["Cu", "4c", 0, 0.7753, 0.25], ["In", "8f", 0, 0.3404, 0.0553]], "relaxed_in": "r²SCAN", "starting_structure": "a calculated one from the Alexandria database"}, "values": {"sites": {"Sr": {"Vzz_1e21_V_per_m2": 3.85, "asymmetry": 0.78, "isotope": "87Sr", "quadrupole_coupling_size_MHz": 28.4, "highest_NQR_line_MHz": 4.49}, "Cu": {"Vzz_1e21_V_per_m2": -1.37, "asymmetry": 0.34, "Vzz_axis": "along a", "isotope": "63Cu", "quadrupole_coupling_size_MHz": 7.29, "highest_NQR_line_MHz": 3.72}, "In": {"Vzz_1e21_V_per_m2": 8.66, "asymmetry": 0.5, "isotope": "115In", "quadrupole_coupling_size_MHz": 162, "highest_NQR_line_MHz": 26.4}}}, "ground_state": {"method": "r²SCAN", "program": "dft", "energy_above_hull_meV_per_atom": 75, "magnetic_order": "none"}, "notes_on_the_results": {"notes": ["At Cu, a coarser mesh of k-points changes the gradient by 11%.", "By Löwdin's projections, Cu's d orbitals hold 9.74 electrons, and dxy + dx²−y² − (dxz + dyz)/2 − dz² is 0.00, with z along the axis of Vzz. These counts move charge from anions to cations, so they compare only between sites with like neighbours, and to about 0.03 electron. A positive imbalance makes Vzz more positive, but uneven p orbitals, which aren't counted, often outweigh it.", "At Sr and In, a coarser mesh of k-points may change the gradient by up to a quarter, or by 0.04 × 10²¹ V/m² where it is small."]}, "run_times": {"this_property": ["r²SCAN single point with electric field gradients, 2 runs (8 atoms): 12 s (960 k-points) and 19 s (2,058 k-points) on 16 vCPUs (AMD EPYC).", "r²SCAN single point (8 atoms, 540 k-points): 37 s on 4 vCPUs (AMD EPYC).", "Together these used 11 vCPU-minutes."]}}